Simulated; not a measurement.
{"formula": "C3H5CdCl3N2", "space_group": "C2/c", "property": "orbital make-up of the electronic states", "method": {"name": "r²SCAN+rVV10, with Löwdin's projections of the states", "program": "our DFT code", "known_error": "In our tests on 61 crystals, our DFT code and VASP agreed within 0.05 eV on a centre and 1 point on a share nine times in ten, but another choice of orbitals often changes a share by 10 to 60% of itself, and typically moves a centre by 0.1 eV, or by 0.3 for an early metal's d and 0.7 for a metal's p."}, "notes": ["Our DFT code projects the states on free atoms' orbitals, made orthogonal by Löwdin's method, and our own script averages over energy, so counts and shares are approximate.", "A shell's centre is the mean energy of the middle 80% of its filled states, over all its element's atoms, and its marks are the means around their 10% and 90% points. Its count includes its share of the bonds, so a formally empty shell has one too.", "In our tests against measurement (in arXiv:1505.05245 and arXiv:2007.11150), r²SCAN put the d states of Zn and Cd 1.6 to 3.2 eV too high.", "Energies are from the valence-band top, and states are counted down to −12 eV, or −17 for Cd 4d. A shell may have gaps between its marks, so its centre is a mean and needn't be a level. Weight in a distant band can pull a mark far out, and the centre too.", "The shares of the highest filled and the lowest empty state are means over any states that are degenerate with them. Those within 0.3 eV can differ, since a flatter band nearby can outweigh that state.", "The rest of the states lies in shells that aren't named, such as most elements' outer s, or in no orbital, as between the atoms. Most metals' empty p shells aren't projected on, so their neighbours' counts and shares take in part of that weight.", "The remaining notes are on the crystal's structure and ground state.", "The gap in r²SCAN+rVV10 is typically 20 to 30% too narrow, by our tests."], "caution": "Some of these results are doubtful; see the notes after them.", "values": {"filled_shells": {"Cd 4d": {"electrons_per_atom": 10.0, "centre_eV": -6.43, "lower_mark_eV": -6.7, "upper_mark_eV": -5.9}, "C 2p": {"electrons_per_atom": 2.8, "centre_eV": -4.76, "lower_mark_eV": -9.7, "upper_mark_eV": -1.1}, "N 2p": {"electrons_per_atom": 3.3, "centre_eV": -6.47, "lower_mark_eV": -10.3, "upper_mark_eV": -1.2}, "H 1s": {"electrons_per_atom": 0.6, "centre_eV": -7.08, "lower_mark_eV": -10.3, "upper_mark_eV": -4.7}, "Cl 3p": {"electrons_per_atom": 5.7, "centre_eV": -1.25, "lower_mark_eV": -3.0, "upper_mark_eV": -0.4}}, "shares_within_0.3_eV_of_the_valence_band_top_percent": {"Cl 3p": 92, "Cd 4d": 5, "C 2p": 1, "N 2p": 1, "the rest": 1}, "shares_within_0.3_eV_of_the_conduction_band_bottom_percent": {"C 2p": 49, "N 2p": 44, "Cl 3p": 1, "the rest": 6}, "shares_of_the_highest_filled_state_percent": {"Cl 3p": 92, "Cd 4d": 6, "C 2p": 1, "N 2p": 1, "the rest": 1}, "shares_of_the_lowest_empty_state_percent": {"C 2p": 49, "N 2p": 42, "Cl 3p": 1, "the rest": 8}}, "structure": {"cell": {"a": 22.792, "b": 3.833, "c": 20.688, "beta": 121.9}, "sites": [["Cd", "8f", 0.2072, 0.0439, 0.2994], ["C", "8f", 0.0145, 0.3982, 0.427], ["C", "8f", 0.0815, 0.3059, 0.4832], ["C", "8f", 0.1236, 0.5697, 0.9583], ["N", "8f", 0.0174, 0.4313, 0.8724], ["N", "8f", 0.0832, 0.4125, 0.8915], ["H", "8f", 0.0214, 0.3187, 0.6776], ["H", "8f", 0.035, 0.3549, 0.0791], ["H", "8f", 0.0987, 0.167, 0.5356], ["H", "8f", 0.0946, 0.2927, 0.8546], ["H", "8f", 0.1786, 0.4165, 0.4833], ["Cl", "8f", 0.0829, 0.0311, 0.2667], ["Cl", "8f", 0.1724, 0.4599, 0.6913], ["Cl", "8f", 0.244, 0.4553, 0.8984]], "relaxed_in": "r²SCAN+rVV10", "starting_structure": "a measured one from the Crystallography Open Database"}, "ground_state": {"method": "r²SCAN+rVV10", "program": "our DFT code", "energy_above_hull_meV_per_atom": 194, "magnetic_order": "none"}, "notes_on_the_results": {"notes": ["What a shell has below the lowest energy that is counted, as in the 2s bands of N, O and F, is left out, so its count can be short. That limit may run through a band here, so the marks and centres of N 2p and H 1s may depend on it."]}, "run_times": {"this_property": ["Our DFT code, r²SCAN+rVV10 single point with density of states (56 atoms, 7×7×7 k-mesh, 15×15×15 k-mesh for the density of states): 17 min on 16 vCPUs (AMD EPYC)."]}}